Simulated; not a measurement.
{"formula": "CsK4Hg3F12", "space_group": "Im-3", "property": "magnetic ordering temperature, exchange couplings and magnons", "method": {"name": "r²SCAN linear response, with a classical Monte Carlo", "program": "The DFT code and UppASD 6.0.2", "known_error": "Our tests had too few crystals with such spins to give its error, but a weak ferromagnet's temperature can be over ten times too high."}, "notes": ["These values belong to the calculated collinear order, which may well not be the real one, and another order would have others.", "The spins are turned slightly, with all the electrons free to relax, and the energy is mapped on E = −Σ J e·e over pairs of unit vectors, so a positive J favours parallel spins.", "The response is on a k-mesh of 216 points, with 212 empty bands and a smearing of 0.1 eV.", "The Curie–Weiss temperature is much rougher than an ordering temperature, and can have the wrong sign where couplings compete.", "The values leave out spin–orbit coupling.", "The remaining notes are on the crystal's structure and ground state.", "Without a U, r²SCAN can turn an insulating oxide or halide with moments into a metal.", "r²SCAN can give a metal moments that are too large, or that the real one lacks, and can choose the wrong order."], "caution": "Some of these results are doubtful; see the notes after them.", "values": {"curie_temperature_K": null}, "structure": {"cell": {"a": 9.258}, "sites": [["Cs", "2a", 0, 0, 0], ["K", "8c", 0.25, 0.25, 0.25], ["Hg", "6b", 0, 0.5, 0.5], ["F", "24g", 0, 0.1571, 0.3302]], "relaxed_in": "r²SCAN", "starting_structure": "a calculated one from the Alexandria database"}, "ground_state": {"method": "r²SCAN", "program": "dft", "energy_above_hull_meV_per_atom": 75, "magnetic_order": "ferromagnetic", "kind_of_order_is_decided_in_this_method": false}, "notes_on_the_results": {"notes": ["None of the figures below is given as a value, since its spins lie on molecules or small clusters, whose atoms turn together, and the model takes each atom for a spin of its own.", "No d or f shell in it has a moment of over 0.25 μB, so the model takes the atoms with the largest moments for its spins. Such moments needn't act as rigid spins, so its temperatures may be far off.", "An oxide or a halide without a gap is often a false metal, whose couplings can be far from the real crystal's.", "In this calculation it is a metal. Its spins are Hg 0.12 and F 0.05 μB, as the DFT code shares out the whole cell's spin among its atoms, which gives them much of what they induce around them.", "The chief couplings in meV, each with the first atom's number of such neighbours: Hg–F +10.9 (4 at 2.14 Å), −0.01 (4 at 3.54 Å); F–F +1.9 (1 at 2.91 Å), +1.9 (1 at 3.14 Å), −0.02 (4 at 3.54 Å), 0.00 (4 at 3.75 Å), +1.9 (1 at 4.28 Å).", "All of one atom's couplings add up to: Hg +43.6, F +16.6 meV. The model fades them out between 7 and 14 Å, and each sum is of the faded ones, though the chief couplings are given whole.", "In the model this order is stable against every small turn, so no spiral, canting or other order lies lower.", "In a classical Monte Carlo (UppASD) it is disordered even at a twenty-fifth of the 96 K of mean field, so no ordering temperature or magnons are given. Its couplings of over a twentieth of the strongest join the spins only into small groups. The Curie–Weiss temperature is +93 K.", "The remaining notes are on the crystal's structure and ground state.", "The magnetic order is undecided, since a rougher run with opposed spins, which are slight within the atomic spheres, ended near or below parallel spins and wasn't followed up.", "The ground state's Fermi level lies less than 0.1 eV below a gap of about 2.8 eV, with 1 hole between them for every 20 atoms. A functional without exact exchange, or a high symmetry, can spread out a carrier that the real crystal traps."]}, "run_times": {"this_property": ["r²SCAN single point (20 atoms, 32 k-points, spin-polarised, light settings): 9 s on 4 vCPUs (AMD EPYC).", "r²SCAN single point with exchange couplings (20 atoms, 6×6×6 k-mesh, spin-polarised): 27 min on 16 vCPUs (Intel Xeon).", "UppASD, classical Heisenberg Monte Carlo temperature scan with the model's ground state and spin waves (15 spins and 3,255 couplings per cell, supercells of some thousands of spins): 6 s on 16 vCPUs (Intel Xeon).", "Together these used 7.2 vCPU-hours."]}}